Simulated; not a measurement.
{"material": "amorphous SiO₂/largely crystalline HfO₂ with an oxide layer of 75% Pm and 25% Lu", "family": "dipole layers between amorphous silica and largely crystalline hafnia", "design": {"dopant": "Pm", "codopant": "Lu", "share": 25}, "added_cations_1e14_per_cm2": {"Lu": 1.81, "Pm": 5.44}, "method": "Learned potentials made this structure. NEP89 quenched the two films, and PET-MAD relaxed them, and then, with every mass set to 25 u, melted the middle of the stack at 5000 K, held it at 3200 K for 4.5 ps, cooled it to 1400 K in 9 ps and then to 100 K, and relaxed it. r²SCAN in our DFT code at 500 eV (PAW, Γ point, dipole correction) then relaxed it for up to 12 steps, towards 0.12 eV/Å. Atoms tagged 0 stayed where the potentials put them, and those tagged 2 moved as one body. The undoped stacks' and crystalline oxides' values were calculated beforehand in our DFT code, with the same PAW files. A threshold shift is the vacuum step of a blank, which is the same stack with a layer of HfO₂, less this stack's. The learned potential is poor for open 4f shells, so it melted La in place of Pm, and only the DFT relaxation tells the two apart. There Pm is trivalent, with its 4f electrons held in the core, so their levels are left out of the gap.", "check_against_measurements": "This method missed its check: for six elements, differences between mean shifts were 0.32 V off, where 0.25 was allowed and predicting no change gives 0.44. That supports a large change's direction, and not its size. The other quantities are unchecked. No measured shift was compared for Lu. No measured shift was compared for Pm.", "limits": "There is no silicon channel, gate metal or fixed charge, and the layer was put at the interface by hand. The potentials have no explicit long-range electrostatics. PET-MAD's energies favour large dipoles more than r²SCAN's do, so it probably exaggerates differences between layers. The slab's free faces can set its gap. The melt's height is fixed by an assumed volume for each oxide, which the added thickness mostly repeats.", "note": "This is one small glass. Its step scatters from glass to glass by 0.6 to 1.2 V, depending on the layer, so only the mean of many is a prediction. A state's shares are as our DFT code divides it among the atoms, and another division would give other shares.", "caution": "Some of these results are doubtful; see the notes after them.", "zero_of_the_shifts": "The blank only adds HfO₂ to HfO₂, which should shift nothing, yet its vacuum step lies 0.26 ± 0.05 V from that of the stack with no layer, for an unknown cause. So the zero of these shifts is unsure by about that much, and those from the blank were mostly more negative than the measured ones.", "threshold_shift_of_all_cells_V": {"mean": -0.465, "standard_error": 0.071, "cells": 128, "mean_from_the_stack_with_no_layer": -0.201}, "r2SCAN": {"vacuum_step_hafnia_less_silica_eV": -0.723, "slab_gap_eV": 4.197, "highest_filled_state_shares": {"O": 0.9, "Si": 0.01, "Hf": 0.02, "Pm": 0.02, "Lu": 0.06}, "lowest_empty_state_shares": {"O": 0.65, "Si": 0.11, "Hf": 0.02, "Pm": 0.21, "Lu": 0.02}, "threshold_shift_V": -0.646, "largest_force_left_eV_per_angstrom": 0.264, "dopants": {"Lu": {"effective_coordination_number": 5.73, "oxygen_bond_angstrom": 2.227, "share_of_its_oxygens_on_Si": 0.17, "share_of_its_oxygens_on_Hf": 0.67}, "Pm": {"effective_coordination_number": 4.73, "oxygen_bond_angstrom": 2.333, "share_of_its_oxygens_on_Si": 0.44, "share_of_its_oxygens_on_Hf": 0.44}}, "Si_O_Si_bridges": 43, "oxygens_on_one_Si": 10, "O_O_bonds": 0}, "structure_from_the_learned_potentials": {"cell_angstrom": [10.5, 10.5, 29.0], "elements": "O O Si O O O O Si Si O O Si O O O Si O O Si Si Si O O Si O O O Si O O Si Si O O O O O Si Si O O O Si Si O O Si O O Si O O O O O O O O O Si O Si Si O O O O Si Si O O Si Hf O O O Hf Hf O O O Hf O Hf O Hf Hf O O Hf Hf O O O O Hf O O O O Hf Hf O Hf Hf O O O O O O O O O Hf Hf Hf Hf O O O O O Hf O O Hf O O O O Hf O O O Hf Hf O O O Hf O O O O O O Pm O O Pm O O Pm Pm O Pm O Lu Lu O Pm O O", "tags": "10001011101011000110110111110011001110110101000100010101111001010000100011221212111121222222212221121212211211221112122212211111111212221122122111111111111111111111", "positions_angstrom": [[8.499, 0.031, 14.24], [0.514, 7.755, 7.871], [7.578, 5.099, 5.909], [5.448, 2.96, 7.263], [10.1, 9.76, 10.798], [6.96, 9.418, 5.692], [0.954, 9.386, 13.152], [10.132, 2.977, 12.152], [3.388, 0.089, 9.377], [1.35, 4.02, 5.325], [3.409, 7.738, 13.464], [0.034, 3.964, 6.309], [2.725, 0.31, 10.806], [5.633, 6.362, 12.501], [3.249, 5.728, 5.555], [6.077, 6.374, 8.163], [7.47, 6.648, 5.335], [9.947, 6.242, 9.715], [9.268, 0.521, 10.137], [3.808, 7.034, 6.319], [5.068, 3.117, 10.886], [6.251, 4.071, 11.475], [5.039, 7.69, 5.49], [8.686, 7.35, 16.504], [9.961, 4.548, 11.681], [7.682, 0.071, 10.349], [5.77, 1.705, 10.524], [2.502, 3.932, 12.41], [6.71, 7.757, 7.596], [0.316, 5.029, 7.501], [6.24, 0.372, 9.616], [4.53, 7.566, 12.308], [4.504, 6.445, 7.693], [2.979, 3.756, 7.396], [7.341, 8.293, 16.254], [5.354, 8.943, 12.293], [9.605, 1.892, 10.995], [4.164, 3.02, 8.22], [9.528, 6.042, 11.27], [1.539, 7.922, 10.954], [4.05, 3.232, 5.072], [2.053, 6.121, 9.131], [5.555, 2.891, 5.657], [0.387, 8.708, 11.793], [9.461, 0.794, 8.503], [3.743, 1.508, 8.629], [9.966, 0.881, 6.974], [4.906, 9.937, 9.636], [0.534, 10.145, 6.661], [2.902, 4.169, 5.805], [2.411, 9.718, 8.4], [6.163, 6.154, 9.755], [6.595, 4.036, 5.145], [3.866, 3.034, 11.99], [0.008, 2.388, 6.697], [9.908, 8.093, 15.732], [2.681, 4.469, 13.899], [2.257, 5.264, 11.508], [3.915, 7.179, 10.841], [0.559, 6.25, 8.512], [9.084, 4.483, 5.744], [6.458, 5.679, 11.266], [1.488, 8.949, 7.315], [4.476, 3.839, 9.573], [8.576, 0.774, 6.164], [6.12, 1.372, 5.482], [6.996, 5.216, 7.444], [7.029, 0.372, 6.418], [2.437, 6.612, 10.618], [2.605, 8.134, 6.429], [6.599, 0.377, 8.042], [6.583, 7.89, 5.972], [1.507, 2.012, 18.509], [2.919, 9.099, 20.17], [6.457, 5.551, 23.92], [1.538, 0.303, 22.114], [4.3, 3.731, 19.748], [2.649, 9.05, 22.396], [8.044, 2.344, 16.217], [9.315, 3.801, 21.915], [5.678, 3.979, 18.094], [1.67, 5.577, 18.53], [8.229, 2.067, 20.299], [9.486, 3.757, 19.87], [4.014, 2.053, 23.884], [1.697, 9.025, 18.463], [0.062, 0.299, 23.501], [4.068, 0.303, 21.92], [9.263, 2.052, 23.875], [2.652, 2.052, 22.404], [7.899, 5.55, 22.392], [9.262, 5.555, 23.871], [6.458, 9.046, 23.92], [2.972, 0.442, 18.175], [1.206, 2.051, 23.928], [5.313, 0.297, 23.505], [4.065, 3.8, 21.92], [0.204, 9.108, 19.973], [5.248, 2.039, 16.3], [6.784, 3.798, 22.113], [4.366, 7.272, 19.795], [5.312, 7.298, 23.498], [0.566, 7.313, 18.22], [5.313, 3.799, 23.506], [7.9, 2.05, 22.397], [8.167, 5.569, 20.245], [2.947, 5.486, 20.199], [1.535, 3.801, 22.114], [5.456, 5.476, 20.108], [5.461, 9.069, 19.981], [9.312, 7.299, 21.908], [6.785, 0.299, 22.11], [0.208, 5.577, 20.051], [8.029, 0.329, 18.256], [6.632, 2.052, 17.809], [0.06, 3.8, 23.503], [6.917, 9.031, 18.495], [2.649, 5.552, 22.398], [1.204, 5.553, 23.922], [9.316, 0.304, 21.913], [0.186, 1.989, 19.979], [4.063, 7.298, 21.914], [6.457, 2.047, 23.924], [4.305, 0.296, 19.759], [8.218, 3.844, 18.264], [0.378, 0.223, 18.055], [9.419, 0.333, 19.746], [2.926, 2.032, 20.243], [2.906, 3.666, 18.228], [5.861, 7.216, 18.307], [1.664, 5.365, 16.436], [0.06, 7.3, 23.495], [8.154, 9.019, 20.189], [1.532, 7.301, 22.103], [4.015, 9.048, 23.87], [7.899, 9.049, 22.39], [6.877, 5.491, 18.676], [5.452, 1.981, 19.609], [6.783, 7.3, 22.103], [1.206, 9.047, 23.92], [9.714, 7.339, 19.844], [9.264, 9.051, 23.865], [4.013, 5.553, 23.875], [2.079, 9.136, 16.323], [0.327, 3.866, 18.296], [8.639, 5.76, 16.159], [0.908, 2.306, 16.423], [1.616, 7.196, 15.11], [2.778, 1.018, 14.84], [9.373, 2.761, 13.552], [3.35, 10.342, 12.891], [5.558, 10.346, 14.55], [1.275, 2.859, 12.268], [3.019, 3.315, 15.794], [0.284, 0.171, 15.47], [5.564, 10.482, 17.909], [7.236, 1.819, 14.249], [3.046, 7.274, 18.295], [4.214, 0.108, 16.202], [9.583, 3.827, 16.512], [8.467, 7.346, 18.19], [7.141, 8.798, 13.952], [7.955, 6.124, 11.56], [9.981, 7.349, 12.192]]}, "structure_after_r2SCAN": {"cell_angstrom": [10.5, 10.5, 29.0], "elements": "O O Si O O O O Si Si O O Si O O O Si O O Si Si Si O O Si O O O Si O O Si Si O O O O O Si Si O O O Si Si O O Si O O Si O O O O O O O O O Si O Si Si O O O O Si Si O O Si Hf O O O Hf Hf O O O Hf O Hf O Hf Hf O O Hf Hf O O O O Hf O O O O Hf Hf O Hf Hf O O O O O O O O O Hf Hf Hf Hf O O O O O Hf O O Hf O O O O Hf O O O Hf Hf O O O Hf O O O O O O Pm O O Pm O O Pm Pm O Pm O Lu Lu O Pm O O", "tags": "10001011101011000110110111110011001110110101000100010101111001010000100011221212111121222222212221121212211211221112122212211111111212221122122111111111111111111111", "positions_angstrom": [[8.927, -0.367, 13.733], [0.514, 7.755, 7.871], [7.578, 5.099, 5.909], [5.448, 2.96, 7.263], [10.167, 9.722, 10.705], [6.96, 9.418, 5.692], [1.201, 9.346, 12.967], [10.271, 2.946, 12.095], [3.398, 0.087, 9.364], [1.35, 4.02, 5.325], [3.488, 7.531, 13.212], [0.034, 3.964, 6.309], [2.753, 0.295, 10.792], [5.566, 5.955, 12.364], [3.249, 5.728, 5.555], [6.077, 6.374, 8.163], [7.47, 6.648, 5.335], [9.964, 6.206, 9.716], [9.303, 0.488, 10.125], [3.808, 7.034, 6.319], [5.233, 3.087, 10.806], [6.572, 3.917, 11.237], [5.039, 7.69, 5.49], [9.001, 6.842, 15.847], [9.947, 4.515, 11.683], [7.723, 0.001, 10.333], [5.801, 1.618, 10.49], [2.634, 3.964, 12.219], [6.71, 7.757, 7.596], [0.316, 5.029, 7.501], [6.269, 0.298, 9.611], [4.645, 7.279, 12.122], [4.504, 6.445, 7.693], [2.979, 3.756, 7.396], [7.63, 7.718, 15.566], [5.585, 8.558, 12.051], [9.644, 1.851, 10.999], [4.164, 3.02, 8.22], [9.584, 6.025, 11.279], [1.623, 7.912, 10.775], [4.05, 3.232, 5.072], [2.091, 6.1, 8.985], [5.555, 2.891, 5.657], [0.512, 8.697, 11.666], [9.461, 0.794, 8.503], [3.743, 1.508, 8.629], [9.966, 0.881, 6.974], [4.907, 9.895, 9.617], [0.534, 10.145, 6.661], [2.902, 4.169, 5.805], [2.411, 9.718, 8.4], [6.297, 6.139, 9.732], [6.595, 4.036, 5.145], [4.033, 3.125, 11.886], [0.008, 2.388, 6.697], [10.211, 7.748, 15.251], [2.856, 4.514, 13.691], [2.24, 5.272, 11.346], [4.011, 7.068, 10.628], [0.559, 6.25, 8.512], [9.084, 4.483, 5.744], [6.601, 5.54, 11.188], [1.488, 8.949, 7.315], [4.59, 3.844, 9.53], [8.576, 0.774, 6.164], [6.12, 1.372, 5.482], [6.996, 5.216, 7.444], [7.029, 0.372, 6.418], [2.508, 6.592, 10.452], [2.605, 8.134, 6.429], [6.599, 0.377, 8.042], [6.583, 7.89, 5.972], [1.879, 1.48, 17.956], [3.261, 8.532, 19.538], [6.757, 5.014, 23.282], [1.838, -0.234, 21.476], [4.674, 3.216, 19.148], [2.949, 8.513, 21.758], [8.711, 1.628, 15.94], [9.615, 3.264, 21.277], [6.158, 3.398, 17.665], [1.956, 5.042, 17.956], [8.455, 1.579, 19.445], [9.844, 3.252, 19.222], [4.315, 1.516, 23.246], [2.047, 8.509, 17.847], [0.363, -0.238, 22.863], [4.368, -0.234, 21.282], [9.564, 1.515, 23.237], [2.952, 1.515, 21.767], [8.199, 5.013, 21.754], [9.562, 5.018, 23.233], [6.759, 8.509, 23.282], [3.39, -0.074, 17.578], [1.506, 1.514, 23.29], [5.614, -0.24, 22.867], [4.366, 3.263, 21.283], [0.54, 8.561, 19.389], [5.954, 1.664, 15.812], [7.085, 3.261, 21.475], [4.659, 6.74, 19.146], [5.612, 6.76, 22.86], [0.892, 6.807, 17.622], [5.613, 3.262, 22.868], [8.201, 1.512, 21.76], [8.487, 5.07, 19.656], [3.261, 4.968, 19.583], [1.836, 3.264, 21.476], [5.767, 4.999, 19.523], [5.791, 8.51, 19.373], [9.613, 6.762, 21.271], [7.085, -0.238, 21.472], [0.512, 5.058, 19.44], [8.524, -0.401, 17.615], [7.262, 1.558, 17.492], [0.36, 3.263, 22.865], [7.248, 8.469, 17.909], [2.949, 5.015, 21.76], [1.505, 5.016, 23.284], [9.617, -0.233, 21.275], [0.481, 1.441, 19.42], [4.363, 6.761, 21.276], [6.758, 1.51, 23.286], [4.68, -0.23, 19.167], [8.683, 3.551, 17.576], [0.765, -0.278, 17.54], [9.832, -0.258, 19.127], [3.226, 1.532, 19.619], [3.338, 3.175, 17.565], [6.154, 6.689, 17.665], [1.645, 4.766, 15.928], [0.36, 6.763, 22.857], [8.473, 8.418, 19.583], [1.832, 6.764, 21.465], [4.315, 8.511, 23.232], [8.199, 8.512, 21.752], [7.223, 5.008, 18.102], [5.768, 1.457, 19.145], [7.083, 6.763, 21.465], [1.507, 8.51, 23.282], [10.012, 6.811, 19.214], [9.564, 8.514, 23.228], [4.314, 5.016, 23.238], [2.262, 8.713, 15.792], [0.764, 3.263, 17.786], [9.115, 5.323, 15.351], [1.354, 1.768, 15.841], [1.816, 6.756, 14.803], [3.504, 0.886, 14.316], [9.667, 2.694, 13.559], [3.553, 9.963, 12.656], [6.099, 10.025, 14.105], [1.412, 2.89, 12.074], [3.221, 2.946, 15.265], [0.296, -0.338, 15.151], [6.044, 10.064, 17.439], [7.606, 1.376, 14.073], [3.36, 6.705, 17.589], [4.802, -0.088, 15.708], [10.11, 3.396, 15.812], [8.764, 6.76, 17.53], [7.537, 8.467, 13.414], [8.002, 6.203, 11.628], [10.101, 7.35, 12.131]]}, "notes_on_the_results": {"known_limit": "Where our DFT code holds a lanthanide's 4f shell in the core, it uses pslibrary's PAW files with an added f projector. That projector was set by agreement with VASP, so a repeat in VASP isn't wholly independent. "}, "run_times": ["melt and quench of 2 cells with the learned potential PET-MAD, 64 runs (164 atoms): 3,929 to 6,379 s each on 4 vCPUs (AMD EPYC).", "r²SCAN relaxation in our DFT code, 128 runs (164 atoms): 197 to 1,053 s each on 16 vCPUs (AMD EPYC, Intel Xeon).", "HSE06 single point in our DFT code, 4 runs (164 atoms): 778 to 956 s each on 16 vCPUs (AMD EPYC, Intel Xeon)."]}